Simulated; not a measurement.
{"formula": "SrO", "space_group": "Fm-3m", "property": "surface energy and band edges", "of": {"face": "(1 1 0)", "termination": "half a plane of SrO, with SrO at 1.82 Å beneath it as cut"}, "method": {"name": "r²SCAN on a slab, with HSE06 for the band edges that are marked so", "program": "dft", "known_error": "In our tests on ten faces, ionisation energies were on average 0.4 eV off in HSE06 and 0.8 in r²SCAN, and up to 1.1 and 1.7 too low (MgO), and seven faces' affinities 0.3 and 0.4 eV off on average, and up to 0.9 and 1.2; the surface energy is untested."}, "notes": ["The band edges are the crystal's own, and leave out the face's states in the gap.", "The cut leaves half of one plane on each side, and a face that ends in a whole plane can have very different values.", "The cut breaks 21.2 Sr–O (2.58 Å) bonds per nm², for the two new faces together.", "The slab is bare and stoichiometric. A learned potential (PET-OMat) chose its cut and starting positions, from which r²SCAN relaxed it, with its middle held. A reconstruction may have been missed.", "The remaining notes are on the crystal's structure and ground state.", "The gap in r²SCAN is typically 20 to 30% too narrow, by our tests."], "caution": "The crystal's structure or ground state is in some doubt; see the notes after the results.", "structure": {"cell": {"a": 5.16}, "sites": [["Sr", "4a", 0, 0, 0], ["O", "4b", 0.5, 0.5, 0.5]], "relaxed_in": "r²SCAN", "starting_structure": "a measured one from the Crystallography Open Database", "slab": {"atoms": 48, "thickness_A": 21.9, "surface_cell": {"a": 5.16, "b": 7.3, "gamma": 90.0}}}, "values": {"surface_energy_J_per_m2": 0.99, "ionisation_energy_eV": 4.0, "electron_affinity_eV": 0.2, "ionisation_energy_hse06_eV": 4.62, "electron_affinity_hse06_eV": -0.17, "gap_at_face_eV": 2.86, "filled_surface_states_above_valence_top_eV": 0.2, "empty_surface_states_below_conduction_bottom_eV": 0.73, "tensile_surface_stress_averaged_over_directions_N_per_m": 0.6, "outer_atoms_move_out_from_slab_middle_A": {"Sr": -0.17, "O": -0.24}}, "measured": ["Measured on SrO (Fm-3m): electron affinity 1 eV."], "ground_state": {"method": "r²SCAN", "program": "dft", "energy_above_hull_meV_per_atom": 0, "magnetic_order": "none"}, "notes_on_the_results": {"notes": ["Another cut of this face gives 1.33 J/m².", "The remaining notes are on the crystal's structure and ground state.", "Learned potentials relaxed some other structures of this formula and put them higher, and DFT didn't calculate them, so one may still be lower."]}, "run_times": {"this_property": ["The learned potential PET-OMat, screening and relaxations of candidate slabs, 3 runs (at most 128 atoms): from 22 s to 42 s (both of those: 1 face) on 16 vCPUs, summing to 98 s.", "r²SCAN relaxation in a fixed cell, 2 runs (25 k-points, cell with vacuum, 3 steps): 10 s (12 atoms) and 21 s (16 atoms) on 4 vCPUs (AMD EPYC).", "r²SCAN relaxation in a fixed cell, 8 runs (cell with vacuum): from 11 s (18 atoms, 20 k-points, 3 steps) to 2.9 min (56 atoms, 8 k-points, 4 steps) on 16 vCPUs, summing to 8.2 min.", "r²SCAN single point, 14 runs: from 1 s (2 atoms, 360 k-points) to 26 s (24 atoms, 24 k-points, cell with vacuum) on 4 vCPUs (AMD EPYC), summing to 2.4 min.", "r²SCAN single point, 6 runs (cell with vacuum): from 11 s (38 atoms, 16 k-points) to 69 s (76 atoms, 8 k-points) on 16 vCPUs, summing to 3.1 min.", "r²SCAN single point with band energies, 3 runs: from 1 s (2 atoms, 5×5×5 k-mesh, bands at 1 k-point) to 27 s (16 atoms, 36 k-points, bands at 23 k-points, cell with vacuum) on 4 vCPUs (AMD EPYC), summing to 29 s.", "r²SCAN single point with band energies, 4 runs (cell with vacuum): from 13 s (24 atoms, 24 k-points, bands at 33 k-points) to 3.4 min (76 atoms, 8 k-points, bands at 18 k-points) on 16 vCPUs, summing to 5.2 min.", "HSE06 single point with band energies (2 atoms, 5×5×5 k-mesh, bands at 2 k-points): 3 s on 16 vCPUs (Intel Xeon).", "HSE06 single point, 5 runs (cell with vacuum): from 28 s (12 atoms, 16 k-points) to 53 min (56 atoms, 6 k-points) on 16 vCPUs, summing to 60 min.", "Together these used 21 vCPU-hours.", "These runs were for 5 cuts of its faces together."]}}